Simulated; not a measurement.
{"formula": "YBi2NiO6", "space_group": "R3", "property": "relaxed structure and formation energy", "method": {"name": "r²SCAN+U (U = 2.4 eV on Ni)", "program": "dft", "known_error": "On oxides and halides with a U in our tests, it missed measured formation enthalpies by 0.03 eV per atom and volumes by 1% on average. Its competing phases and elements may have used any of our builds. Put on one zero, their energies agreed within 0.13 meV per atom in nine of ten, but about one magnetic run in fifty ended in another state."}, "notes": ["A learned potential took the relaxation's first steps, and DFT finished it. No distortion of lower symmetry was looked for, except any that an order of spins or orbitals brings, so the crystal may be unstable against one.", "The values with spin–orbit coupling rest on a further run, with no atom moved and the spins started along c. All the others leave it out. In our tests on four compounds of Pb, formation energies lay 0.12 eV per atom below measured enthalpies on average without the coupling, and 0.03 below with it.", "The hull is built from a list of measured and predicted phases of these elements, in the same method. Most of those were relaxed by a learned potential and then loosely by DFT, which in a few left the potential's cell as it was.", "The energies of the metals with a U, and of O₂, F₂ and Cl₂, each have a shift that is fitted to measured formation enthalpies.", "A label such as Bi1 counts that element's sites, in the structure's order.", "Our list of phases has no other structure of this formula, so none was compared.", "Its gap is called direct or indirect in the zone of the magnetic cell, which is twice as large as the crystal's primitive cell and folds its bands.", "In our tests on oxides of divalent Mn or Ni, the gap in r²SCAN with a U was mostly too narrow, by up to 1.8 eV.", "r²SCAN+U can choose the wrong magnetic order, or give one to a crystal that really has none."], "caution": "Some of these results are doubtful; see the notes after them.", "values": {"formation_energy_eV_per_atom": -1.819, "energy_above_hull_meV_per_atom": 143, "band_gap_eV": 0.46, "gap_is_direct": false, "least_direct_gap_eV": 0.59, "density_g_per_cm3": 7.87, "volume_Å3_per_atom": 13.95, "magnetic_order": "antiferromagnetic", "kind_of_order_is_decided_in_this_method": false, "net_moment_μB_per_formula_unit": 0.0, "formation_energy_with_spin_orbit_eV_per_atom": -1.724, "band_gap_with_spin_orbit_eV": 0.46, "dimensions_of_bonding": 3, "is_polar": true, "nearest_neighbours_Å": {"Ni–O": 2.1, "Y–O": 2.2, "Bi–O": 2.26}, "neighbours": {"Y": "6 O (3 at 2.20 and 3 at 2.34 Å) [YO₆ octahedron, angles 76 to 104°]", "Bi1": "6 O (3 at 2.26 and 3 at 2.30 Å) [BiO₆ octahedron, angles 77 to 107°]", "Bi2": "6 O (3 at 2.38 and 3 at 2.40 Å) [BiO₆ octahedron, angles 71 to 110°]", "Ni": "6 O (3 at 2.10 and 3 at 2.13 Å) [NiO₆ octahedron, angles 82 to 100°]", "O1": "1 Ni at 2.13 Å, 1 Y at 2.20 Å and 2 Bi at 2.30 and 2.40 Å", "O2": "1 Ni at 2.10 Å, 2 Bi at 2.26 and 2.38 Å and 1 Y at 2.34 Å"}, "shortest_distances_of_other_pairs_Å": {"Bi–Ni": 3.17, "Y–Bi": 3.17}, "lowest_mixture_of_other_formulas": [{"formula": "Bi4O7", "space_group": "P-1", "share_of_atoms": 0.321, "formation_energy_eV_per_atom": -1.291, "structure_is_from": "the Materials Project"}, {"formula": "Y3Bi5O12", "space_group": "I-43m", "share_of_atoms": 0.25, "formation_energy_eV_per_atom": -2.369, "structure_is_by_analogy": true}, {"formula": "Y3BiO7", "space_group": "P-1", "share_of_atoms": 0.229, "formation_energy_eV_per_atom": -3.091, "structure_is_by_analogy": true}, {"formula": "NiO", "space_group": "Fm-3m", "share_of_atoms": 0.2, "formation_energy_eV_per_atom": -1.234, "structure_is_from": "the Materials Project"}], "energy_above_that_mixture_meV_per_atom": 143}, "structure": {"cell": {"a": 5.719, "c": 14.776}, "sites": [["Y", "3a", 0, 0, 0], ["Bi", "3a", 0, 0, 0.2144], ["Bi", "3a", 0, 0, 0.7256], ["Ni", "3a", 0, 0, 0.5113], ["O", "9b", 0.0155, 0.726, 0.6058], ["O", "9b", 0.0207, 0.4038, 0.778]], "relaxed_in": "r²SCAN+U (U = 2.4 eV on Ni)", "before_relaxation": {"source": "a calculated one from the Alexandria database", "space_group": "R3", "cell": {"a": 5.757, "c": 15.1}, "sites": [["Y", "3a", 0, 0, 0], ["Bi", "3a", 0, 0, 0.2127], ["Bi", "3a", 0, 0, 0.7235], ["Ni", "3a", 0, 0, 0.5109], ["O", "9b", 0.0138, 0.7218, 0.6051], ["O", "9b", 0.0198, 0.3984, 0.7772]]}}, "notes_on_the_results": {"notes": ["Through its 6 O, Y shares a face with 1 Bi, edges with 3 Bi, and corners with 3 Bi and 6 Ni. Through its 6 O, Bi1 shares a face with 1 Y, edges with 3 Ni, and corners with 3 Y and 6 Bi (Bi–O–Bi 120 to 128°). Through its 6 O, Bi2 shares a face with 1 Ni, edges with 3 Y, and corners with 6 Bi (Bi–O–Bi 120 to 128°) and 3 Ni. Through its 6 O, Ni shares a face with 1 Bi, edges with 3 Bi, and corners with 6 Y and 3 Bi.", "The formation energy is relative to hcp Y (ferromagnetic in r²SCAN, unlike the real metal; the moments lower that metal by about 40 meV per Y atom), rhombohedral Bi, Ni's fitted energy and O₂'s fitted energy.", "The magnetic order is undecided, since the lowest states are too close to rank with confidence.", "The gap depends on the order: in r²SCAN+U and on the same k-points, another state, with a net moment of 3.0 μB per formula unit, has a gap that is 0.06 eV narrower.", "Occupations of the d shells' natural orbitals, out of 1 for each spin, with U = 2.4 eV on Ni: Ni, majority 1.00 × 3, 0.99 × 2 and minority 0.99 × 2, 0.98, 0.14 × 2.", "The electrons with a U may settle in several states, and this is the lowest that a search found in this cell.", "Spin–orbit coupling changes the gap by at most a third, and on average narrows the direct gaps by under a third of the least one, so the bands are taken not to be inverted by it."]}, "run_times": {"relaxation_and_ground_state": ["The learned potential PET-OMat, first guess at the structure, which DFT may not use (10 atoms): 8 s on 4 vCPUs (Intel Xeon).", "r²SCAN+U single point, 10 runs: from 10 s (10 atoms, 4×4×4 k-mesh, spin-polarised) to 23 s (10 atoms, 256 k-points, spin-polarised, light settings) on 4 vCPUs (AMD EPYC), summing to 2.7 min.", "r²SCAN+U single point, 8 runs (spin-polarised): from 15 s (10 atoms, 392 k-points) to 2.0 min (40 atoms, 64 k-points, light settings) on 16 vCPUs, summing to 4.7 min.", "r²SCAN+U search for the lowest filling of the orbitals, 2 runs (16 k-points, spin-polarised, light settings): 19 s (20 atoms) and 29 s (10 atoms) on 4 vCPUs (AMD EPYC).", "r²SCAN+U relaxation (10 atoms, 5×5×5 k-mesh, spin-polarised, 7 steps): 16 s on 16 vCPUs (AMD EPYC).", "r²SCAN+U single point with band energies, 3 runs (20 atoms, spin-polarised): from 13 s (49 k-points, bands at 12 k-points) to 54 s (196 k-points, bands at 99 k-points) on 16 vCPUs (AMD EPYC), summing to 1.9 min.", "r²SCAN+U+SOC single point with band energies (20 atoms, 49 k-points, bands at 12 k-points): 2.2 min on 16 vCPUs (AMD EPYC).", "r²SCAN+U+SOC single point with band energies (20 atoms, 49 k-points, with a search for the band edges over many further k-points): 59 s on 16 vCPUs (AMD EPYC).", "Together these used 2.9 vCPU-hours."]}}